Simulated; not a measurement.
{"formula": "ZrO2", "space_group": "P2_1/c", "property": "point defect", "of": {"defect": "Bi on Zr's site"}, "method": {"name": "r²SCAN supercell at one k-point, searched from several starting structures in PBEsol, corrected for its size, and set against HSE06's band edges, with the energies of the states that are stable or nearly so from a larger supercell of 144 atoms", "program": "VASP 6.6.1, with our DFT code for the band edges and the permittivity, and pydefect 0.10.1 for the correction", "known_error": "This sort of defect wasn't checked systematically, but donors' levels deeper than 0.1 eV were 0.4 eV from measured ones on average, and anion vacancies' 0.6 eV; formation energies were 0.5 eV off for Schottky and Frenkel pairs, nearly all in halides, and a like calculation of neutral oxygen vacancies was 0.8 eV off; those tests had no larger supercell."}, "notes": ["Charges from +1 to −1 were calculated, in a supercell of 72 atoms whose images lie 9.6 Å apart. There, at one mean-value k-point, away from Γ, VASP relaxed 21 defect structures with PBEsol, and then, with r²SCAN, the best at each charge that the defect held. A relaxation stops, often at its first step in the second functional, once it is predicted to gain under 4 meV more in the first or 8 meV in the second, and that gain is counted. One that runs out of steps may have up to 50 meV left. The size correction (after Kumagai and Oba) uses a static permittivity of 17 to 23 by axis.", "Spin–orbit coupling is left out, and could move a level in the 6p shell of Bi by half an eV or more, though hardly one in its 6s shell.", "The remaining notes are on the crystal's structure and ground state.", "The gap in r²SCAN is typically 20 to 30% too narrow, by our tests."], "caution": "Some of these results are doubtful; see the notes after them.", "structure": {"cell": {"a": 5.154, "b": 5.225, "c": 5.332, "beta": 99.41}, "sites": [["Zr", "4e", 0.2239, 0.0422, 0.2903], ["O", "4e", 0.0503, 0.7427, 0.5222], ["O", "4e", 0.4313, 0.1674, 0.6551]], "relaxed_in": "r²SCAN", "starting_structure": "a measured one from the Crystallography Open Database"}, "values": {"host_band_gap_eV": 5.21, "stable_charges": [1, -1], "further_charges_may_be_stable": true, "transition_levels": [{"charges": "+1/-1", "above_valence_band_eV": 1.97, "below_conduction_band_eV": 3.24}], "formation_energy_with_fermi_level_at_valence_band_top_eV": {"+1": -0.57, "0": 1.44, "-1": 3.38}, "formation_energy_with_fermi_level_in_mid_gap_eV": 0.77, "growth_for_these_energies": {"favours_the_defect": "most", "chemical_potentials_from_elements_at_0_K_eV": {"Bi": -1.56, "Zr": -9.03}, "in_equilibrium_with": ["O₂ gas at 1000 K and 1 bar", "solid Bi₂O₃ from the Materials Project"]}, "capture_of_a_carrier": {"charge_before": 1, "captures": "electron", "zero_phonon_line_eV": 3.2, "relaxation_energy_eV": 0.95, "mean_phonon_energy_meV": 76, "huang_rhys_factor": 12.4, "classical_barrier_to_nonradiative_capture_eV": 1.34, "emission_peak_if_radiative_eV": 2.26, "emission_width_at_300_K_eV": 0.67}}, "ground_state": {"method": "r²SCAN", "program": "our DFT code", "energy_above_hull_meV_per_atom": 0, "magnetic_order": "none"}, "notes_on_the_results": {"notes": ["Aligned by the mean electrostatic potential, HSE06's valence-band top lies 0.70 eV below r²SCAN's, and its conduction-band bottom 0.36 eV above r²SCAN's, whose gap is 4.15 eV with the supercell's settings. Unless it is said below, a deep level stays put while those edges move, so its depth changes by that edge's shift.", "With r²SCAN, VASP also relaxed the states that are stable or nearly so in a larger supercell, of 144 atoms whose images lie 12.5 Å apart, and corrected them likewise. That changed their energies by +0.02 eV at +1, −0.02 eV at 0, −0.02 eV at 0 with the hole trapped and −0.05 eV at −1. The results include those changes, while the structures, the relaxation that follows a capture and any other state's energy are the first cell's. Counting from the valence-band top, the first cell alone gave (+1/−1) at 2.01 eV.", "The level (+1/−1) takes more than one electron at once, but there the charge 0 lies 0.03 eV higher, so near that a negative U isn't shown.", "At a charge of +1, it has 7 O at 2.09 to 2.31 Å, where Zr had 7 O at 2.05 to 2.27 Å. At a charge of −1, it has 7 O at 2.19 to 2.49 Å, where Zr had 7 O at 2.05 to 2.27 Å.", "At a charge of +1 the defect can capture an electron from the conduction-band bottom, which frees 3.20 eV. The atoms then move, by 1.3 amu^½ Å in mass-weighted distance, and give 0.95 eV to phonons, so the emission peaks at 2.26 eV. Of that relaxation, 0.30 eV is the correction for the cell's size, mostly for the ions' polarisation beyond it. The motion and its forces are only those within the cell. By the forces that set off that motion, the phonons' mean energy is 76 meV, and so the Huang–Rhys factor is 12. That makes the band 0.63 eV wide at half its height in the cold, and 0.67 eV at 300 K. The two states' parabolas cross 1.3 eV up, which is the classical barrier to capture without light. Any error in HSE06's gap passes into these energies. This capture is at the level (+1/0), 2.00 eV above the valence-band top and 3.20 eV below the conduction-band bottom. That isn't among the levels above, since the state at a charge of 0 misses being stable by 0.03 eV where it comes nearest. In that state, with one unpaired electron and 65% of the atoms' spin on one Bi and four O, it has 7 O at 2.14 to 2.40 Å, where Zr had 7 O at 2.05 to 2.27 Å. Stiff modes rule the phonons' mean energy, so the Huang–Rhys factor is a lower bound. In our tests in GaN, this method's emission peaks were 0.15 to 0.9 eV too low.", "O₂ is taken as no richer than at 1000 K and 1 bar, and all else is at 0 K. With the Fermi level less than 0.57 eV above the valence-band top, or less than 1.83 eV below the conduction-band bottom, its energy is below zero, so it would form until it had pushed the Fermi level back.", "Only the nearest neighbours are listed, so longer bonds may be left out. HSE06 often makes so wide a gap too narrow, by a few tenths of an eV or, in the widest, by over 2 eV, so levels may lie further from one edge or both than is given, and one just inside the true gap may be missed. The edges' error also passes into the formation energies of charged states, and of those with a shallow or localised carrier.", "The functionals r²SCAN, HSE06 and DD-RSH-CAM agree that this defect can turn positive (a donor level) or negative (an acceptor level), and that it is stable at a charge of +1 and −1. A level counts here however deep it is, and needn't dope the crystal. Further charges may be stable in r²SCAN and HSE06. The one level that can be compared is (+1/−1): r²SCAN, HSE06 and DD-RSH-CAM put it 38%, 36% and 39% of the way up their gaps, and differ by 3% of the gap. These results aren't independent: each hybrid starts from r²SCAN's structures and spins and tries no other charge, and r²SCAN takes HSE06's band edges.", "Across a series of dopants on Zr's site in this crystal, r²SCAN, HSE06 and DD-RSH-CAM mostly agree on the trend of the levels that all three give as values. Among 13 dopants, 30 pairs of those levels have the same charges and lie at least 5% of the gap apart in some functional, and all three put 29 of these pairs in the same order. That leaves out any level that one of them doesn't settle, on which they may agree less. On whether a dopant can turn positive, negative, both or neither anywhere in the gap, they agree for 10 of the 10 whose stable charges all three give."]}, "run_times": {"this_property": ["Our DFT code, r²SCAN single point (12 atoms, 72 k-points): 8 s on 4 vCPUs (AMD EPYC).", "Our DFT code, HSE06 single point with band energies (12 atoms, 40 k-points, bands at 5 k-points): 29 s on 16 vCPUs (AMD EPYC).", "Our DFT code, r²SCAN single point with band energies (12 atoms, 126 k-points, bands at 4 k-points): 7 s on 4 vCPUs (AMD EPYC).", "Our DFT code, r²SCAN DFPT Γ-point phonons, permittivity and Born charges with their ground state (12 atoms, 72 k-points, further k-points of its own for the field's response): 28 s on 16 vCPUs (Intel Xeon).", "pydefect, finite-size charge corrections, 32 runs: 2 to 4 s each on 4 vCPUs (AMD EPYC), summing to 97 s.", "Its runs, timed or not, include those on the perfect crystal, and any on an element, but not those behind its hull of competing phases."]}}